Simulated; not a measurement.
{"formula": "CsPbIBr2", "space_group": "P4/mbm", "property": "effective masses", "method": {"name": "r²SCAN+rVV10 without spin–orbit coupling or phonons, as the bare bands' conductivity masses, averaged over each edge's carriers at 300 K", "program": "The DFT code and BoltzTraP2 26.3.1"}, "notes": ["A carrier's mass is the harmonic mean over directions.", "The distance to the next band is the least at one k-point, among the states within 0.1 eV of the edge.", "Spin–orbit coupling on its heavy atoms can change the masses markedly.", "The remaining notes are on the crystal's structure and ground state.", "Without spin–orbit coupling, the gap in r²SCAN+rVV10 of a compound of Pb, Bi or Po can be far wider than the real one, as it is in PbTe and Bi₂Te₃.", "With spin–orbit coupling a gap in r²SCAN+rVV10 is usually too narrow, so it needn't be nearer the real one than the gap without."], "caution": "Some of these results are doubtful; see the notes after them.", "values": {"electron_mass_mₑ": 0.21, "electron_masses_by_direction_mₑ": {"in the ab plane": 1.3, "along c": 0.078}, "electron_density_of_states_mass_mₑ": 0.48, "effective_density_of_conduction_states_at_300_K_per_cm3": 8.2e+18, "conduction_bottom_at": "Z", "distance_to_the_next_conduction_band_eV": 0.42, "hole_mass_mₑ": 0.25, "hole_masses_by_direction_mₑ": {"in the ab plane": 0.34, "along c": 0.16}, "hole_density_of_states_mass_mₑ": 0.25, "effective_density_of_valence_states_at_300_K_per_cm3": 3.2e+18, "valence_top_at": "Z", "distance_to_the_next_valence_band_eV": 0.85}, "structure": {"cell": {"a": 8.078, "c": 6.367}, "sites": [["Cs", "2c", 0, 0.5, 0.5], ["Pb", "2a", 0, 0, 0], ["I", "2b", 0, 0, 0.5], ["Br", "4g", 0.175, 0.675, 0]], "relaxed_in": "r²SCAN+rVV10", "starting_structure": "a calculated one, made by putting other elements into a structure from the Materials Project or the Crystallography Open Database and relaxing it with the learned potential PET-OMat"}, "ground_state": {"method": "r²SCAN+rVV10", "program": "dft", "energy_above_hull_meV_per_atom": 21, "magnetic_order": "none"}, "notes_on_the_results": {"on_the_method": {"known_error": "Spin–orbit coupling takes much of this crystal's gap, so these masses can be far off, which our tests don't cover."}}, "run_times": {"this_property": ["r²SCAN+rVV10 single point with band energies (10 atoms, 24 k-points, bands at 24 k-points): 10 s on 4 vCPUs (AMD EPYC).", "r²SCAN+rVV10 single point with band energies, 5 runs (10 atoms, 24 k-points): from 10 s (bands at 181 k-points) to 25 s (bands at 320 k-points) on 16 vCPUs, summing to 69 s.", "BoltzTraP2, band interpolation and Boltzmann transport (10 atoms, 3 bands, 536 irreducible k-points): 15 s on 4 vCPUs (AMD EPYC).", "Together these used 20 vCPU-minutes."]}}